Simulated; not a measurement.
{"material": "amorphous SiO₂/largely crystalline HfO₂ with an oxide layer of 75% Pb and 25% Th", "family": "dipole layers between amorphous silica and largely crystalline hafnia", "design": {"dopant": "Pb", "codopant": "Th", "share": 25}, "added_cations_1e14_per_cm2": {"Pb": 5.44, "Th": 1.81}, "method": "Learned potentials made this structure. NEP89 quenched the two films, and PET-MAD relaxed them, and then, with every mass set to 25 u, melted the middle of the stack at 5000 K, held it at 3200 K for 4.5 ps, cooled it to 1400 K in 9 ps and then to 100 K, and relaxed it. r²SCAN at 500 eV (PAW, Γ point, dipole correction) then relaxed it for up to 12 steps, towards 0.12 eV/Å. Atoms tagged 0 stayed where the potentials put them, and those tagged 2 moved as one body. The undoped stacks' and crystalline oxides' values were calculated beforehand in the DFT code, with the same PAW files. A threshold shift is the vacuum step of a blank, which is the same stack with a layer of HfO₂, less this stack's.", "check_against_measurements": "This method missed its check: for six elements, differences between mean shifts were 0.32 V off, where 0.25 was allowed and predicting no change gives 0.44. That supports a large change's direction, and not its size. The other quantities are unchecked. No measured shift was compared for Pb. No measured shift was compared for Th.", "limits": "There is no silicon channel, gate metal or fixed charge, and the layer was put at the interface by hand. The potentials have no explicit long-range electrostatics. PET-MAD's energies favour large dipoles more than r²SCAN's do, so it probably exaggerates differences between layers. The slab's free faces can set its gap. The melt's height is fixed by an assumed volume for each oxide, which the added thickness mostly repeats.", "note": "This is one small glass. Its step scatters from glass to glass by 0.6 to 1.2 V, depending on the layer, so only the mean of many is a prediction. A state's shares are as the DFT code divides it among the atoms, and another division would give other shares.", "zero_of_the_shifts": "The blank only adds HfO₂ to HfO₂, which should shift nothing, yet its vacuum step lies 0.26 ± 0.05 V from that of the stack with no layer, for an unknown cause. So the zero of these shifts is unsure by about that much, and those from the blank were mostly more negative than the measured ones.", "threshold_shift_of_all_cells_V": {"mean": -0.705, "standard_error": 0.078, "cells": 128, "mean_from_the_stack_with_no_layer": -0.44}, "r2SCAN": {"vacuum_step_hafnia_less_silica_eV": -0.371, "slab_gap_eV": 3.198, "highest_filled_state_shares": {"O": 0.95, "Si": 0.0, "Hf": 0.04, "Pb": 0.0, "Th": 0.0}, "lowest_empty_state_shares": {"O": 0.39, "Si": 0.01, "Hf": 0.06, "Pb": 0.53, "Th": 0.01}, "threshold_shift_V": -1.289, "largest_force_left_eV_per_angstrom": 0.111, "dopants": {"Pb": {"effective_coordination_number": 3.76, "oxygen_bond_angstrom": 2.383, "share_of_its_oxygens_on_Si": 0.36, "share_of_its_oxygens_on_Hf": 0.72}, "Th": {"effective_coordination_number": 5.07, "oxygen_bond_angstrom": 2.326, "share_of_its_oxygens_on_Si": 0.4, "share_of_its_oxygens_on_Hf": 0.6}}, "Si_O_Si_bridges": 43, "oxygens_on_one_Si": 10, "O_O_bonds": 0}, "structure_from_the_learned_potentials": {"cell_angstrom": [10.5, 10.5, 30.0], "elements": "O O O O O O Si O O O O Si O Si O O O O O O Si Si O O O Si O O Si Si O O Si O O O Si Si O O O Si O Si O Si O O O O O Si Si Si O O Si Si O Si O Si O Si O O O Si O O O Si O Hf Hf O O Hf O Hf Hf O O Hf O O Hf O O O O O Hf Hf Hf O O O O O O Hf O Hf O O O Hf O Hf O Hf Hf Hf O O Hf O O O O O O Hf O O O O O O O O Hf O O O Hf Hf O O Hf Hf O O Pb Th O O Pb O Th Pb O Pb O Pb O Pb O O O O", "tags": "011100101001001010101011100101000010110010110100011001110010010011011101122211221122222221111111222122221222111221111121211112221121122121222111111111111111111111", "positions_angstrom": [[5.513, 0.102, 5.703], [9.773, 0.66, 10.054], [10.202, 6.367, 12.372], [6.094, 6.8, 10.572], [1.048, 9.253, 6.467], [4.401, 6.578, 8.591], [4.334, 3.353, 9.826], [0.268, 1.223, 5.662], [8.149, 0.213, 12.115], [9.171, 1.807, 7.648], [7.974, 6.078, 5.534], [5.64, 5.621, 11.631], [6.774, 4.021, 6.512], [9.333, 6.546, 8.276], [5.644, 0.163, 12.732], [2.059, 8.61, 8.78], [9.603, 8.814, 11.393], [5.366, 3.629, 8.594], [9.599, 6.71, 9.867], [2.837, 3.448, 9.154], [5.138, 7.639, 9.535], [8.251, 4.642, 6.312], [4.663, 4.518, 10.917], [4.717, 6.238, 12.824], [8.217, 5.338, 15.65], [6.03, 10.327, 8.717], [4.247, 4.987, 6.549], [6.412, 0.21, 10.199], [10.263, 1.562, 8.8], [2.488, 8.805, 10.314], [8.074, 7.434, 7.721], [4.642, 2.486, 6.295], [9.298, 1.867, 6.028], [9.106, 3.44, 5.59], [0.105, 0.379, 12.672], [2.879, 0.58, 6.202], [6.681, 0.785, 11.697], [0.997, 2.972, 17.605], [4.71, 0.629, 8.176], [7.489, 8.835, 5.607], [5.134, 4.926, 15.684], [4.408, 0.924, 6.586], [1.445, 7.823, 11.084], [2.905, 1.291, 11.518], [7.22, 0.104, 7.664], [0.066, 4.758, 12.21], [5.75, 8.758, 8.48], [9.016, 5.047, 7.702], [2.831, 7.26, 6.646], [4.2, 1.976, 10.735], [2.555, 10.3, 10.923], [1.318, 0.357, 6.582], [1.547, 7.996, 7.373], [1.473, 3.432, 10.058], [9.255, 3.89, 11.773], [1.619, 2.22, 11.119], [7.268, 7.373, 6.287], [4.265, 6.544, 6.969], [6.927, 2.4, 11.601], [5.257, 3.793, 6.981], [1.049, 0.831, 8.119], [7.806, 3.5, 12.449], [5.643, 7.14, 6.327], [7.098, 10.354, 6.052], [1.144, 4.746, 10.954], [4.032, 8.308, 10.536], [0.276, 7.023, 7.655], [9.611, 10.444, 11.491], [8.135, 2.917, 13.902], [0.188, 3.074, 9.184], [8.124, 0.929, 5.39], [10.362, 7.416, 11.125], [4.658, 10.08, 18.215], [0.408, 1.954, 24.179], [0.409, 7.209, 24.178], [5.662, 3.108, 24.601], [0.187, 3.442, 16.26], [8.404, 7.609, 18.81], [9.163, 8.359, 24.602], [9.16, 9.794, 23.074], [0.434, 8.701, 20.304], [9.903, 6.157, 18.21], [2.154, 8.357, 24.604], [7.408, 7.211, 24.183], [7.408, 0.705, 22.593], [3.908, 0.705, 22.591], [2.159, 4.544, 23.081], [5.659, 8.359, 24.61], [9.159, 5.917, 24.551], [0.591, 3.842, 18.892], [9.114, 4.533, 20.866], [4.08, 7.823, 19.748], [6.572, 6.606, 15.803], [3.305, 7.462, 17.746], [7.557, 0.372, 20.46], [9.82, 0.546, 15.538], [7.412, 3.431, 22.786], [3.909, 5.956, 22.596], [0.412, 5.948, 22.598], [0.031, 8.342, 15.656], [0.41, 3.422, 22.789], [3.908, 7.207, 24.182], [5.656, 0.667, 24.548], [2.158, 9.792, 23.072], [10.207, 9.09, 18.49], [0.409, 8.672, 22.779], [2.162, 5.915, 24.552], [5.66, 4.548, 23.077], [1.995, 0.63, 15.76], [3.987, 9.886, 20.113], [9.59, 7.261, 20.502], [5.658, 9.796, 23.078], [9.163, 4.546, 23.08], [7.198, 4.297, 20.013], [5.423, 4.698, 20.89], [7.232, 6.194, 19.31], [4.64, 3.9, 17.344], [7.563, 2.21, 19.914], [2.157, 3.104, 24.609], [1.644, 7.068, 19.8], [3.909, 3.43, 22.792], [3.204, 1.188, 19.469], [2.138, 4.729, 20.929], [3.746, 5.9, 20.462], [3.841, 5.445, 18.503], [9.158, 0.664, 24.546], [3.91, 8.679, 22.793], [0.408, 0.698, 22.594], [5.732, 10.104, 20.976], [9.322, 10.012, 20.948], [7.408, 5.958, 22.598], [6.381, 3.95, 18.175], [0.523, 9.944, 16.823], [9.159, 3.107, 24.606], [5.657, 5.917, 24.55], [6.552, 7.862, 14.329], [7.409, 1.961, 24.175], [0.261, 5.506, 20.123], [7.408, 8.679, 22.792], [2.158, 0.662, 24.545], [3.908, 1.957, 24.177], [3.232, 0.937, 17.45], [2.088, 9.733, 20.932], [5.0, 7.618, 16.73], [6.419, 9.829, 17.001], [0.844, 1.807, 14.22], [0.722, 4.192, 13.573], [7.461, 9.497, 18.933], [4.706, 8.796, 13.443], [6.904, 4.875, 12.316], [10.435, 6.086, 16.109], [1.244, 1.901, 20.513], [4.817, 1.949, 16.8], [8.071, 3.114, 16.091], [2.07, 6.413, 16.552], [3.691, 4.656, 13.952], [2.336, 9.288, 17.608], [8.798, 9.294, 14.364], [7.902, 7.74, 16.814], [2.876, 1.404, 13.119], [0.841, 1.362, 17.989], [2.617, 3.062, 17.304]]}, "structure_after_r2SCAN": {"cell_angstrom": [10.5, 10.5, 30.0], "elements": "O O O O O O Si O O O O Si O Si O O O O O O Si Si O O O Si O O Si Si O O Si O O O Si Si O O O Si O Si O Si O O O O O Si Si Si O O Si Si O Si O Si O Si O O O Si O O O Si O Hf Hf O O Hf O Hf Hf O O Hf O O Hf O O O O O Hf Hf Hf O O O O O O Hf O Hf O O O Hf O Hf O Hf Hf Hf O O Hf O O O O O O Hf O O O O O O O O Hf O O O Hf Hf O O Hf Hf O O Pb Th O O Pb O Th Pb O Pb O Pb O Pb O O O O", "tags": "011100101001001010101011100101000010110010110100011001110010010011011101122211221122222221111111222122221222111221111121211112221121122121222111111111111111111111", "positions_angstrom": [[5.513, 0.102, 5.703], [9.742, 0.666, 10.02], [10.174, 6.44, 12.358], [6.092, 6.808, 10.569], [1.048, 9.253, 6.467], [4.401, 6.578, 8.591], [4.338, 3.388, 9.83], [0.268, 1.223, 5.662], [8.181, 0.308, 12.124], [9.171, 1.807, 7.648], [7.974, 6.078, 5.534], [5.582, 5.663, 11.654], [6.774, 4.021, 6.512], [9.333, 6.546, 8.276], [5.66, 0.192, 12.68], [2.059, 8.61, 8.78], [9.498, 8.828, 11.273], [5.366, 3.629, 8.594], [9.604, 6.686, 9.859], [2.837, 3.448, 9.154], [5.134, 7.641, 9.542], [8.251, 4.642, 6.312], [4.635, 4.562, 10.903], [4.643, 6.357, 12.78], [8.497, 5.313, 15.405], [6.03, 10.327, 8.717], [4.247, 4.987, 6.549], [6.456, 0.216, 10.182], [10.263, 1.562, 8.8], [2.491, 8.826, 10.306], [8.074, 7.434, 7.721], [4.642, 2.486, 6.295], [9.298, 1.867, 6.028], [9.106, 3.44, 5.59], [0.184, 0.284, 12.565], [2.879, 0.58, 6.202], [6.702, 0.829, 11.673], [1.209, 2.901, 17.4], [4.71, 0.629, 8.176], [7.489, 8.835, 5.607], [5.401, 4.955, 15.495], [4.408, 0.924, 6.586], [1.403, 7.901, 11.091], [2.961, 1.296, 11.467], [7.22, 0.104, 7.664], [0.007, 4.828, 12.165], [5.75, 8.758, 8.48], [9.016, 5.047, 7.702], [2.831, 7.26, 6.646], [4.238, 1.987, 10.69], [2.57, 10.348, 10.815], [1.318, 0.357, 6.582], [1.547, 7.996, 7.373], [1.482, 3.453, 10.07], [9.194, 3.98, 11.727], [1.665, 2.276, 11.169], [7.268, 7.373, 6.287], [4.265, 6.544, 6.969], [6.914, 2.449, 11.527], [5.257, 3.793, 6.981], [1.049, 0.831, 8.119], [7.755, 3.54, 12.414], [5.643, 7.14, 6.327], [7.098, 10.354, 6.052], [1.112, 4.777, 10.938], [4.021, 8.31, 10.534], [0.276, 7.023, 7.655], [9.592, 10.448, 11.449], [8.106, 2.904, 13.832], [0.199, 3.062, 9.204], [8.124, 0.929, 5.39], [10.328, 7.466, 11.091], [4.888, 10.058, 17.824], [0.547, 2.03, 23.846], [0.548, 7.284, 23.844], [5.8, 3.183, 24.268], [0.398, 3.367, 16.057], [8.672, 7.619, 18.406], [9.301, 8.434, 24.269], [9.298, 9.869, 22.74], [0.591, 8.718, 20.096], [10.281, 6.182, 17.832], [2.292, 8.432, 24.27], [7.547, 7.286, 23.849], [7.547, 0.78, 22.26], [4.047, 0.78, 22.258], [2.298, 4.618, 22.748], [5.798, 8.434, 24.277], [9.298, 5.992, 24.218], [0.761, 3.769, 18.668], [9.276, 4.582, 20.557], [4.269, 7.815, 19.296], [6.843, 6.564, 15.445], [3.643, 7.414, 17.283], [7.715, 0.389, 20.137], [10.006, 0.471, 15.382], [7.551, 3.506, 22.453], [4.048, 6.031, 22.262], [0.551, 6.023, 22.265], [0.326, 8.239, 15.419], [0.549, 3.497, 22.455], [4.047, 7.282, 23.849], [5.795, 0.742, 24.214], [2.296, 9.867, 22.739], [10.442, 9.069, 18.239], [0.547, 8.747, 22.446], [2.3, 5.99, 24.219], [5.799, 4.623, 22.743], [2.174, 0.588, 15.522], [4.173, 9.844, 19.728], [9.737, 7.261, 20.138], [5.797, 9.871, 22.745], [9.301, 4.621, 22.746], [7.37, 4.332, 19.741], [5.581, 4.796, 20.553], [7.534, 6.132, 18.817], [4.848, 3.882, 17.077], [7.728, 2.233, 19.623], [2.296, 3.179, 24.276], [1.844, 7.073, 19.752], [4.048, 3.505, 22.458], [3.522, 1.19, 19.118], [2.305, 4.705, 20.601], [3.84, 5.964, 20.133], [3.965, 5.472, 18.151], [9.296, 0.74, 24.213], [4.048, 8.754, 22.46], [0.547, 0.773, 22.261], [5.887, 10.103, 20.624], [9.46, 10.026, 20.637], [7.546, 6.032, 22.265], [6.558, 3.895, 17.918], [0.77, 9.857, 16.578], [9.298, 3.182, 24.273], [5.796, 5.992, 24.217], [6.808, 7.724, 13.916], [7.548, 2.036, 23.842], [0.427, 5.518, 19.804], [7.547, 8.754, 22.458], [2.296, 0.737, 24.211], [4.046, 2.032, 23.844], [3.48, 0.934, 17.11], [2.276, 9.789, 20.579], [5.295, 7.682, 16.301], [6.689, 9.934, 16.664], [0.947, 1.77, 14.057], [0.635, 4.321, 13.562], [7.683, 9.498, 18.584], [4.844, 8.796, 13.487], [6.832, 4.904, 12.362], [10.698, 5.954, 15.692], [1.679, 1.984, 20.294], [5.033, 1.963, 16.443], [8.261, 3.09, 16.012], [2.535, 6.327, 15.859], [3.536, 4.978, 14.13], [2.596, 9.167, 17.267], [8.999, 9.153, 14.239], [8.143, 7.806, 16.404], [2.95, 1.331, 13.06], [1.112, 1.298, 17.779], [2.818, 3.057, 17.059]]}, "run_times": ["melt and quench of 2 cells with the learned potential PET-MAD, 64 runs (162 atoms): 2,107 to 6,017 s each on 4 vCPUs (AMD EPYC, Intel Xeon).", "r²SCAN relaxation, 128 runs (162 atoms): 150 to 1,161 s each on 16 vCPUs (AMD EPYC, Intel Xeon).", "HSE06 single point, 4 runs (162 atoms): 513 to 1,019 s each on 16 vCPUs (AMD EPYC, Intel Xeon)."]}